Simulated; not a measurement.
{"formula": "ScZrNi2Sb2", "space_group": "I-42d", "property": "relaxed structure and formation energy", "method": {"name": "r²SCAN", "program": "dft", "known_error": "On compounds other than oxides and halides in our tests, it missed measured formation enthalpies by 0.06 eV per atom and volumes by 1.6% on average. Its competing phases and elements may have used any of our builds. Put on one zero, their energies agreed within 0.13 meV per atom in nine of ten, but about one magnetic run in fifty ended in another state."}, "notes": ["A learned potential took the relaxation's first steps, and DFT finished it. No distortion of lower symmetry was looked for, except any that an order of spins or orbitals brings, so the crystal may be unstable against one.", "The values with spin–orbit coupling rest on a further run, with no atom moved. All the others leave it out.", "The hull is built from a list of measured and predicted phases of these elements, in the same method. Most of those were relaxed by a learned potential and then loosely by DFT, which in a few left the potential's cell as it was.", "In our tests the cohesive energies of 22 transition metals missed by 0.4 eV per atom on average, and a compound carries its elements' errors in proportion.", "The states at the Fermi level are averaged over about 0.1 eV.", "Our list of phases has no other structure of this formula, so none was compared."], "values": {"formation_energy_eV_per_atom": -0.853, "energy_above_hull_meV_per_atom": 4, "cohesive_energy_eV_per_atom": 4.87, "band_gap_eV": 0.0, "states_at_fermi_level_per_eV_per_atom": 0.4, "unenhanced_sommerfeld_coefficient_mJ_per_K2_per_mol_of_atoms": 0.95, "density_g_per_cm3": 7.3, "volume_Å3_per_atom": 18.86, "magnetic_order": "none", "formation_energy_with_spin_orbit_eV_per_atom": -0.85, "band_gap_with_spin_orbit_eV": 0.0, "states_at_fermi_level_with_spin_orbit_per_eV_per_atom": 0.4, "dimensions_of_bonding": 3, "is_polar": false, "nearest_neighbours_Å": {"Zr–Ni": 2.62, "Ni–Sb": 2.64, "Sc–Ni": 2.66}, "neighbours": {"Sc": "4 Ni at 2.66 Å and 6 Sb (2 at 3.02 and 4 at 3.05 Å)", "Zr": "4 Ni at 2.62 Å and 6 Sb (4 at 3.05 and 2 at 3.08 Å)", "Ni": "2 Zr at 2.62 Å, 4 Sb at 2.64 Å and 2 Sc at 2.66 Å", "Sb": "4 Ni at 2.64 Å, 3 Sc (1 at 3.02 and 2 at 3.05 Å) and 3 Zr (2 at 3.05 and 1 at 3.08 Å)"}, "lowest_mixture_of_other_formulas": [{"formula": "ScNiSb", "space_group": "F-43m", "share_of_atoms": 0.5, "formation_energy_eV_per_atom": -0.986, "structure_is_from": "the Materials Project"}, {"formula": "Zr3Ni4Sb4", "space_group": "I-42m", "share_of_atoms": 0.358, "formation_energy_eV_per_atom": -0.731, "structure_is_from": "OQMD"}, {"formula": "Zr5NiSb3", "space_group": "P6_3/mcm", "share_of_atoms": 0.11, "formation_energy_eV_per_atom": -0.797, "structure_is_from": "the Materials Project"}, {"formula": "ZrNi3", "space_group": "P6_3/mmc", "share_of_atoms": 0.033, "formation_energy_eV_per_atom": -0.441, "structure_is_from": "the Materials Project"}], "energy_above_that_mixture_meV_per_atom": 4}, "structure": {"cell": {"a": 6.094, "c": 12.187}, "sites": [["Sc", "4a", 0, 0, 0], ["Zr", "4b", 0, 0, 0.5], ["Ni", "8d", 0.2551, 0.25, 0.125], ["Sb", "8c", 0, 0, 0.2475]], "relaxed_in": "r²SCAN", "before_relaxation": {"source": "a guess, made by putting other elements into another crystal's structure, and relaxing or resizing it with learned potentials", "space_group": "I-42d", "cell": {"a": 6.088, "c": 12.178}, "sites": [["Sc", "4a", 0, 0, 0], ["Zr", "4b", 0, 0, 0.5], ["Ni", "8d", 0.2556, 0.25, 0.125], ["Sb", "8c", 0, 0, 0.2478]]}}, "notes_on_the_results": {"notes": ["The formation energy is relative to hcp Sc (ferromagnetic in r²SCAN, unlike the real metal; the moments lower that metal by about 40 meV per Sc atom), ω-Zr (lower in r²SCAN than its usual form), ferromagnetic fcc Ni and rhombohedral Sb.", "The relaxed crystal is itself among the listed phases, one built by analogy with a form of MgZrNi₂Sb₂.", "No lower state came from starting with parallel spins."]}, "run_times": {"relaxation_and_ground_state": ["The learned potential PET-OMat, first guess at the structure, which DFT may not use (12 atoms): 9 s on 4 vCPUs (AMD EPYC).", "r²SCAN single point, 5 runs (12 atoms): from 14 s (147 k-points, light settings) to 35 s (392 k-points) on 4 vCPUs (AMD EPYC), summing to 1.9 min.", "r²SCAN relaxation (12 atoms, 200 k-points, 5 steps): 17 s on 16 vCPUs (AMD EPYC).", "r²SCAN single point with band energies (12 atoms, 200 k-points, bands at 112 k-points): 18 s on 16 vCPUs (AMD EPYC).", "r²SCAN single point with density of states (12 atoms, 75 k-points, 600-point k-mesh for the density of states): 25 s on 4 vCPUs (AMD EPYC).", "r²SCAN+SOC single point with density of states (12 atoms, 75 k-points, 600-point k-mesh for the density of states): 35 s on 16 vCPUs (AMD EPYC).", "Together these used 29 vCPU-minutes."]}}